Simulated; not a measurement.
{"formula": "Ba2Au3Zn4Sn", "space_group": "P-4m2", "property": "Bader charges", "method": {"name": "r²SCAN, with Bader's analysis of the density", "program": "our DFT code", "known_error": "In our tests on over 100 crystals, our DFT code's and VASP's mean charges of an element differed by 0.01 e in the median, and by about 0.3 e at most, in perchlorates, where our DFT code's match a calculation with all the electrons."}, "notes": ["Sites are numbered by element in the order of the structure's list, and are given only where an element's atoms differ by 0.05 e or more.", "A Bader charge is not an oxidation state: in a salt it's usually smaller, and in an alloy it also counts how the atoms share the space.", "Our own script averages the atoms' charges, and gives any maximum of the density on a bond between two like atoms of a non-metal or metalloid to those atoms.", "Electrons between the atoms, as in an electride, count as an atom's unless the density has a maximum there.", "The values leave out spin–orbit coupling."], "structure": {"cell": {"a": 4.636, "c": 10.806}, "sites": [["Ba", "2g", 0, 0.5, 0.2546], ["Au", "1a", 0, 0, 0], ["Au", "2g", 0, 0.5, 0.6188], ["Zn", "1c", 0.5, 0.5, 0.5], ["Zn", "1d", 0, 0, 0.5], ["Zn", "2g", 0, 0.5, 0.8637], ["Sn", "1b", 0.5, 0.5, 0]], "relaxed_in": "r²SCAN", "starting_structure": "a calculated one from the Alexandria database"}, "values": {"mean_charges_e": {"Ba": 1.31, "Au": -1.01, "Zn": 0.17, "Sn": -0.26}, "charges_of_unlike_sites_e": {"Au1": -0.88, "Au2": -1.08, "Zn1": 0.27, "Zn2": 0.26, "Zn3": 0.08}, "mean_basin_volumes_Å3": {"Ba": 26.2, "Au": 28.4, "Zn": 17.0, "Sn": 27.0}}, "ground_state": {"method": "r²SCAN", "program": "our DFT code", "energy_above_hull_meV_per_atom": 44, "magnetic_order": "none"}, "run_times": {"this_property": ["Our DFT code, r²SCAN single point with Bader charges (10 atoms, 384 k-points): 47 s on 4 vCPUs (AMD EPYC)."]}}